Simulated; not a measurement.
{"material": "amorphous Ca₀.₆Sc₀.₄O₁.₂ on GaN", "family": "amorphous insulators on GaN and silicon carbide", "design": {"channel": "GaN", "host": "Ca", "guest": "Sc", "share": 0.4, "nitrogen": 0}, "what": "one cell of amorphous Ca₀.₆Sc₀.₄O₁.₂", "formula": "Ca30Sc20O60", "method": "Quenched from the melt with the learned potential PET-MAD, which also gave the vibrations, and relaxed with its cell in r²SCAN (our DFT code). The gap with vibrations is from one snapshot, so its difference from the gap at rest is noisy. A gap is at Γ. It passes over one filled level for every 20 anions, and up to as many empty ones that are spread over fewer than ten atoms. Our DFT code is version 0.2.0, and VASP is version 6.6.1, in our patched build r10. PET-MAD gives forces in two ways, as the gradient of its energy and by a quicker direct prediction, which needn't agree with it. This cell was quenched with the gradient, and the glasses in the method's own check against measurements with the direct forces. The optical permittivity is from r²SCAN in VASP.", "check_against_measurements": {"summary": "Barriers for holes were compared with 18 photoemission values from three groups, mostly of simple oxides on GaN. A change of insulator within one group's values was 0.63 eV off, against 1.03 eV for predicting no change, but among the metal oxides alone it was hardly better than predicting no change. Barriers for electrons failed the same check (1.6 eV off, no better than no change), and oxynitrides, the interface's own dipole and the other properties are unchecked.", "properties": {"barrier for holes": {"bar": "missed, with an error in a change of 0.63 eV, where 0.5 was allowed and predicting no change gives 1.03", "least_change_taken_as_resolved": "0.65 eV"}}, "failed": {"barrier for electrons": "an error in a change of 1.63 eV, against a bar of 0.50 and 1.60 for predicting no change"}}, "known_limit": "Against 12 measured cases on GaN and SiC, ten of this method's conduction edges were within about 0.8 eV, as often high as low. MgO's was about 3 eV too low, and that of an oxide of Al and Ti 1.5 eV too high. So a change in the barrier for electrons between insulators was no better than predicting none.", "caveats": ["By our own rule, a cell is partly crystallised if its cations' strongest Bragg peak is over half a perfect crystal's. Glassy ones have 0.15 to 0.4 of it, and some lie between.", "The hybrid's gaps of these glasses can miss those of real films by about 2 eV either way. Silica's is 9.9 eV against a measured 8.9 (Afanas'ev and Stesmans, 2000), and MgO's barriers on GaN are 2.3 eV for holes and 0.1 for electrons, against a measured 1.2 and 2.8 (Supardan and colleagues, 2019)."], "quench_ps": 14.1, "partly_crystallised": false, "density_g_cm3": 3.23, "optical_permittivity_zz": 3.558, "gap_ev": {"r2scan": 4.046, "hse06": 5.032, "dielectric_dependent_pbe0": 6.044, "dielectric_dependent_pbe0_with_vibrations": 5.835}, "cations": {"Ca": {"anions_around": 5.567, "median_bond_angstrom": 2.356}, "Sc": {"anions_around": 5.35, "median_bond_angstrom": 2.098}}, "largest_force_left_ev_angstrom": 0.026, "structure_from_learned_potential": {"lattice_angstrom": [[11.746, 0.0, 0.0], [0.0, 11.746, 0.0], [0.0, 0.0, 11.746]], "sites_fractional": [["Ca", 0.9388, 0.8284, 0.9366], ["O", 0.1014, 0.5029, 0.7682], ["O", 0.4685, 0.1154, 0.7018], ["Sc", 0.7803, 0.188, 0.5646], ["O", 0.0377, 0.4507, 0.0602], ["Sc", 0.356, 0.224, 0.6354], ["O", 0.4106, 0.334, 0.3973], ["O", 0.9369, 0.5471, 0.5314], ["Sc", 0.028, 0.8592, 0.2327], ["O", 0.7051, 0.6862, 0.2852], ["Sc", 0.8074, 0.4437, 0.6086], ["O", 0.8424, 0.4932, 0.771], ["Sc", 0.3685, 0.019, 0.8077], ["Ca", 0.5967, 0.3532, 0.4558], ["O", 0.6875, 0.3176, 0.6413], ["Ca", 0.2967, 0.7138, 0.5668], ["Sc", 0.1478, 0.871, 0.7499], ["Sc", 0.1934, 0.3697, 0.1108], ["Sc", 0.1252, 0.1163, 0.8715], ["O", 0.3035, 0.9055, 0.6729], ["Ca", 0.3218, 0.5277, 0.348], ["O", 0.4603, 0.6831, 0.2267], ["O", 0.239, 0.6612, 0.1716], ["Sc", 0.5215, 0.0419, 0.0103], ["O", 0.6652, 0.1644, 0.4431], ["Ca", 0.5538, 0.0474, 0.292], ["O", 0.5291, 0.6215, 0.0082], ["Ca", 0.9842, 0.3967, 0.8681], ["O", 0.6904, 0.5246, 0.5067], ["Ca", 0.5718, 0.0333, 0.5577], ["O", 0.8691, 0.8781, 0.1767], ["O", 0.6036, 0.9103, 0.4168], ["Sc", 0.453, 0.3054, 0.2312], ["Ca", 0.6622, 0.2633, 0.0622], ["Ca", 0.6006, 0.5355, 0.1843], ["O", 0.7263, 0.0595, 0.2126], ["Ca", 0.8694, 0.0686, 0.8108], ["Ca", 0.5613, 0.7857, 0.0976], ["O", 0.3429, 0.8464, 0.4294], ["O", 0.913, 0.5297, 0.2787], ["O", 0.3227, 0.6145, 0.7345], ["Sc", 0.8054, 0.6095, 0.4083], ["Ca", 0.4461, 0.7268, 0.8406], ["O", 0.928, 0.0972, 0.5474], ["O", 0.3923, 0.1126, 0.4788], ["Ca", 0.9231, 0.901, 0.5935], ["Ca", 0.0796, 0.1789, 0.6352], ["O", 0.9683, 0.9369, 0.3732], ["O", 0.7642, 0.5251, 0.0645], ["O", 0.0878, 0.7837, 0.6064], ["Ca", 0.617, 0.2073, 0.7858], ["Ca", 0.6816, 0.8356, 0.8089], ["O", 0.8632, 0.8243, 0.7644], ["Ca", 0.7859, 0.2274, 0.298], ["O", 0.2717, 0.4641, 0.981], ["O", 0.5052, 0.1706, 0.1396], ["Ca", 0.7795, 0.8856, 0.3465], ["O", 0.495, 0.9171, 0.8791], ["O", 0.2173, 0.9656, 0.8959], ["O", 0.4327, 0.6016, 0.4945], ["O", 0.8624, 0.7529, 0.4737], ["Sc", 0.3706, 0.5937, 0.0792], ["Ca", 0.9928, 0.1616, 0.1131], ["O", 0.6808, 0.0907, 0.9569], ["Sc", 0.0856, 0.6003, 0.1959], ["O", 0.3093, 0.6996, 0.9584], ["Sc", 0.8861, 0.4371, 0.1343], ["O", 0.1526, 0.2115, 0.0191], ["Ca", 0.6709, 0.5273, 0.8919], ["Ca", 0.1834, 0.814, 0.0209], ["O", 0.8442, 0.2783, 0.1124], ["Sc", 0.2933, 0.9764, 0.5131], ["Sc", 0.2746, 0.223, 0.3975], ["O", 0.9959, 0.2169, 0.8082], ["O", 0.6261, 0.3528, 0.2575], ["Ca", 0.5192, 0.5368, 0.6452], ["O", 0.4541, 0.9417, 0.1406], ["Ca", 0.5362, 0.7319, 0.3993], ["Ca", 0.9611, 0.6432, 0.7239], ["O", 0.0445, 0.0011, 0.7421], ["Ca", 0.288, 0.0877, 0.104], ["O", 0.4089, 0.4505, 0.1706], ["Ca", 0.2326, 0.4658, 0.6311], ["O", 0.9345, 0.0214, 0.9871], ["O", 0.171, 0.0813, 0.46], ["O", 0.6035, 0.6633, 0.7619], ["O", 0.9887, 0.2154, 0.2978], ["Ca", 0.3196, 0.8219, 0.2462], ["O", 0.3998, 0.1309, 0.9373], ["O", 0.7321, 0.8314, 0.0011], ["Ca", 0.3964, 0.333, 0.8961], ["O", 0.7238, 0.0681, 0.6817], ["O", 0.5844, 0.351, 0.912], ["O", 0.1569, 0.4478, 0.2585], ["O", 0.2419, 0.1594, 0.748], ["Sc", 0.0139, 0.0886, 0.4028], ["O", 0.403, 0.3683, 0.6981], ["O", 0.1796, 0.5778, 0.4847], ["Ca", 0.0218, 0.4044, 0.4029], ["O", 0.2814, 0.237, 0.2251], ["O", 0.8637, 0.3232, 0.4914], ["Ca", 0.8234, 0.699, 0.1324], ["O", 0.0972, 0.741, 0.8529], ["O", 0.1687, 0.9401, 0.1737], ["O", 0.0705, 0.7208, 0.3184], ["Sc", 0.7846, 0.9861, 0.072], ["O", 0.0154, 0.7266, 0.0924], ["Sc", 0.2104, 0.5944, 0.8618], ["Sc", 0.0419, 0.6791, 0.4774], ["O", 0.2042, 0.2985, 0.5353]]}, "structure_after_r2scan": {"lattice_angstrom": [[11.704, 0.049, -0.028], [0.049, 11.432, 0.018], [-0.028, 0.018, 11.764]], "sites_fractional": [["Ca", 0.9251, 0.7784, 0.9205], ["O", 0.0933, 0.5049, 0.786], ["O", 0.4821, 0.1265, 0.7046], ["Sc", 0.8062, 0.1963, 0.5452], ["O", 0.0228, 0.443, 0.0987], ["Sc", 0.3615, 0.2357, 0.6296], ["O", 0.4178, 0.352, 0.3779], ["O", 0.9317, 0.5702, 0.5349], ["Sc", 0.0186, 0.8844, 0.211], ["O", 0.6893, 0.6867, 0.2921], ["Sc", 0.8172, 0.4531, 0.6281], ["O", 0.8415, 0.5211, 0.7844], ["Sc", 0.3854, 0.0313, 0.8127], ["Ca", 0.6051, 0.3614, 0.451], ["O", 0.6987, 0.3249, 0.6229], ["Ca", 0.2941, 0.7252, 0.5821], ["Sc", 0.1475, 0.8927, 0.738], ["Sc", 0.1762, 0.366, 0.1183], ["Sc", 0.1364, 0.141, 0.8608], ["O", 0.3016, 0.9228, 0.664], ["Ca", 0.3245, 0.5257, 0.3774], ["O", 0.4304, 0.6553, 0.244], ["O", 0.2251, 0.521, 0.2056], ["Sc", 0.5467, 0.0384, 0.0256], ["O", 0.6746, 0.1662, 0.4335], ["Ca", 0.5005, 0.0268, 0.2918], ["O", 0.5192, 0.6259, 0.0235], ["Ca", 0.9657, 0.4048, 0.8908], ["O", 0.697, 0.536, 0.5144], ["Ca", 0.5792, 0.0479, 0.5533], ["O", 0.8585, 0.8467, 0.1927], ["O", 0.588, 0.9088, 0.4267], ["Sc", 0.4805, 0.2908, 0.2258], ["Ca", 0.6642, 0.3172, 0.0476], ["Ca", 0.5969, 0.5339, 0.1952], ["O", 0.6567, 0.9586, 0.1731], ["Ca", 0.8737, 0.0488, 0.8224], ["Ca", 0.5574, 0.7851, 0.1281], ["O", 0.3383, 0.8478, 0.4188], ["O", 0.9282, 0.5589, 0.2921], ["O", 0.3109, 0.6285, 0.757], ["Sc", 0.8053, 0.6249, 0.4176], ["Ca", 0.4351, 0.729, 0.8749], ["O", 0.9364, 0.0946, 0.4899], ["O", 0.3938, 0.1174, 0.4853], ["Ca", 0.9129, 0.9245, 0.5903], ["Ca", 0.0792, 0.1855, 0.6061], ["O", 0.947, 0.054, 0.2375], ["O", 0.7597, 0.4965, 0.0878], ["O", 0.0894, 0.8024, 0.5926], ["Ca", 0.6373, 0.2181, 0.7715], ["Ca", 0.6726, 0.8494, 0.8125], ["O", 0.8605, 0.8378, 0.7552], ["Ca", 0.7487, 0.1778, 0.2586], ["O", 0.262, 0.4599, 0.9816], ["O", 0.5761, 0.1681, 0.1452], ["Ca", 0.7519, 0.8882, 0.3381], ["O", 0.4956, 0.9177, 0.8841], ["O", 0.2238, 0.9851, 0.8839], ["O", 0.4269, 0.6052, 0.5191], ["O", 0.8785, 0.7835, 0.4493], ["Sc", 0.3647, 0.5662, 0.0921], ["Ca", 0.9842, 0.1453, 0.0662], ["O", 0.703, 0.0445, 0.9392], ["Sc", 0.0729, 0.6027, 0.196], ["O", 0.2841, 0.6999, 0.0092], ["Sc", 0.8766, 0.4004, 0.1905], ["O", 0.1646, 0.2148, 0.0221], ["Ca", 0.6748, 0.5608, 0.9065], ["Ca", 0.1598, 0.8443, 0.9983], ["O", 0.8377, 0.2595, 0.1028], ["Sc", 0.286, 0.9853, 0.5006], ["Sc", 0.2765, 0.2294, 0.3809], ["O", 0.9784, 0.2097, 0.8702], ["O", 0.6465, 0.36, 0.264], ["Ca", 0.5294, 0.5361, 0.6622], ["O", 0.4293, 0.9337, 0.1359], ["Ca", 0.5189, 0.7305, 0.4101], ["Ca", 0.9773, 0.6515, 0.7092], ["O", 0.047, 0.0293, 0.7242], ["Ca", 0.2914, 0.0769, 0.0912], ["O", 0.4564, 0.4069, 0.1074], ["Ca", 0.2339, 0.4704, 0.6514], ["O", 0.9478, 0.9616, 0.9917], ["O", 0.1643, 0.0923, 0.4363], ["O", 0.5889, 0.6783, 0.7764], ["O", 0.9019, 0.2963, 0.3355], ["Ca", 0.2926, 0.8117, 0.2387], ["O", 0.4242, 0.1391, 0.9473], ["O", 0.7413, 0.7818, 0.9941], ["Ca", 0.4098, 0.3425, 0.9052], ["O", 0.7556, 0.0771, 0.6623], ["O", 0.6019, 0.3739, 0.8806], ["O", 0.1383, 0.2865, 0.2818], ["O", 0.2445, 0.1886, 0.7435], ["Sc", 0.0161, 0.1564, 0.3488], ["O", 0.4078, 0.3813, 0.6981], ["O", 0.1683, 0.5799, 0.4899], ["Ca", 0.0306, 0.4194, 0.4421], ["O", 0.3586, 0.1667, 0.2431], ["O", 0.9327, 0.324, 0.5874], ["Ca", 0.825, 0.671, 0.1446], ["O", 0.0995, 0.7534, 0.8378], ["O", 0.1671, 0.943, 0.1565], ["O", 0.1014, 0.7498, 0.302], ["Sc", 0.7856, 0.938, 0.0643], ["O", 0.0212, 0.7185, 0.084], ["Sc", 0.2008, 0.5991, 0.8798], ["Sc", 0.0451, 0.7026, 0.4593], ["O", 0.2178, 0.3127, 0.532]]}, "run_times": ["r²SCAN and HSE06 on the channel's crystal in our DFT code (4 atoms): 11 s on 16 vCPUs (Intel Xeon).", "melt and quench of the insulator on the channel with PET-MAD, 10 runs (287 atoms): 1,112 to 1,714 s each on 16 vCPUs (AMD EPYC, Intel Xeon).", "r²SCAN relaxation of the stack in our DFT code, 10 runs (377 atoms): 511 to 2,278 s each on 16 vCPUs (Intel Xeon).", "melt, quench and vibrations of the glass with PET-MAD, on its energy's gradient, 6 runs (110 atoms): 3,689 to 4,301 s each on 4 vCPUs (AMD EPYC).", "r²SCAN relaxation of the glass in our DFT code, 6 runs (110 atoms): 99 to 524 s each on 16 vCPUs (AMD EPYC, Intel Xeon).", "levels of the glass in our DFT code, once with HSE06 and twice with dielectric-dependent PBE0, 6 runs (110 atoms): 279 to 791 s each on 16 vCPUs (AMD EPYC, Intel Xeon)."]}